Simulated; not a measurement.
{"formula": "SnNbCl6", "space_group": "C2/m", "property": "effective masses", "method": {"name": "r²SCAN+rVV10 without spin–orbit coupling or phonons, as the bare bands' conductivity masses, averaged over each edge's carriers at 300 K", "program": "The DFT code and BoltzTraP2 26.3.1", "known_error": "Our tests don't cover masses that fail their checks, or that are from a gap under 0.1 eV."}, "notes": ["The remaining notes are on the crystal's structure and ground state.", "Without a U, the gap in r²SCAN+rVV10 of a compound with moments on an open d shell can be several times too narrow.", "r²SCAN+rVV10 can choose the wrong magnetic order, or give one to a crystal that really has none."], "caution": "Some of these results are doubtful; see the notes after them.", "structure": {"cell": {"a": 6.587, "b": 10.553, "c": 6.453, "beta": 105.63}, "sites": [["Sn", "2a", 0, 0, 0], ["Nb", "2d", 0, 0.5, 0.5], ["Cl", "4i", 0.2461, 0, 0.7087], ["Cl", "8j", 0.2027, 0.3386, 0.7354]], "relaxed_in": "r²SCAN+rVV10", "starting_structure": "a calculated one from the Alexandria database"}, "values": {"electron_mass_mₑ": null, "hole_mass_mₑ": null}, "ground_state": {"method": "r²SCAN+rVV10", "program": "dft", "energy_above_hull_meV_per_atom": 78, "magnetic_order": "ferromagnetic", "kind_of_order_is_decided_in_this_method": false}, "notes_on_the_results": {"notes": ["Carrier masses, by BoltzTraP2 on the DFT code's bands in r²SCAN+rVV10 without spin–orbit coupling, whose gap is 0.07 eV. They are averaged over the carriers in all of a band edge's valleys at 300 K, with one relaxation time, and over magnetic domains. Below, k is in the reciprocal axes of the conventional cell. The figures in these notes are only a guide, and aren't given as values.", "Electrons, whose edge lies at the zone-boundary point k = (0.5, 0.5, 0): 0.71 mₑ at 10° from [101], 2.71 at 11° from [10−1] and 9.96 along b, with a harmonic mean of 1.60. Within the layers the mass runs from 0.71 mₑ at 10° from [101] to 2.71 at 11° from [10−1], with a harmonic mean of 1.13. Their density-of-states mass, that of one band with both spins which would hold as many carriers as all their valleys do, is 1.49 mₑ. At the edge's own wavevector, the next band of its spin lies 0.18 eV higher. Among the states within 0.1 eV of the edge, that vertical distance falls to about 0.13 eV. The other spin's edge lies about 0.50 eV higher.", "Holes, whose edge lies at a point near k = (0.35, 0.39, −0.32): 2.10 mₑ at 10° from [101], 2.96 along b and 7.25 at 11° from [10−1], with a harmonic mean of 3.15. Within the layers the mass runs from 2.10 mₑ at 10° from [101] to 7.25 at 11° from [10−1], with a harmonic mean of 3.25. Their density-of-states mass, that of one band with both spins which would hold as many carriers as all their valleys do, is 3.33 mₑ. At the edge's own wavevector, the next band of its spin lies 2.54 eV lower. Among the states within 0.1 eV of the edge, that vertical distance falls to about 1.59 eV. The other spin's edge lies about 1.32 eV lower.", "With a gap under 0.1 eV the masses are unsure, since a slight error in the levels could close it, or change a light mass greatly.", "The remaining notes are on the crystal's structure and ground state.", "The magnetic order is undecided, since an order that lay near or below parallel spins in rougher runs has no final run on this structure.", "A distortion to a lower symmetry strains the crystal by up to 0.9% and shifts atoms by up to 0.01 Å, which is averaged out in the structure that is given."]}, "run_times": {"this_property": ["r²SCAN+rVV10 single point with band energies, 6 runs (8 atoms, 448 k-points, spin-polarised): from 31 s (bands at 148 k-points) to 94 s (bands at 265 k-points) on 16 vCPUs (Intel Xeon), summing to 5.1 min.", "BoltzTraP2, band interpolation and Boltzmann transport (8 atoms, 4 bands, 672 irreducible k-points): 9 s on 4 vCPUs (Intel Xeon).", "Together these used 82 vCPU-minutes."]}}